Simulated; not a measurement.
{"title": "Co-reactant's ligand exchange, on hydroxylated bixbyite In₂O₃(111), with 3.4 bridging OH per nm²: first InMe₃ binds at O–H and loses Me as CH₄; then the grafted group loses Me as CH₄ to another O–H; and in this step H₂O replaces the grafted group's Me with OH, releasing CH₄", "sort": "co-reactant's ligand exchange", "process": "Steps of this sort occur in a co-reactant's half-cycle of atomic layer deposition. These molecules and this surface are one of many combinations that were calculated for comparison, and need not be a working process.", "equation": "(O)₂InMe* + H₂O → (O)₂In(OH)* + CH₄", "notation": "A star marks what is bound to the surface. The atoms before a grafted atom count the surface's hydrogens that its ligands have taken, and it may be bonded to more. Me is methyl.", "surface": "hydroxylated bixbyite In₂O₃(111), with 3.4 bridging OH per nm², carrying the product of O–H* + InMe₃ → O–InMe₂* + CH₄, and then of O–H* + O–InMe₂* → (O)₂InMe* + CH₄. Its In atom is bonded to three O of the face's own", "molecules": ["InMe₃, trimethylindium (TMIn)", "H₂O, water", "CH₄, methane"], "series": [{"series": "on several surfaces: first InMe₃ binds at X–H and loses Me as CH₄; then the grafted group loses Me as CH₄ to another X–H; and in this step H₂O replaces the grafted group's Me with OH, releasing CH₄", "what_changes": "the surface", "here": "hydroxylated bixbyite In₂O₃(111), with 3.4 bridging OH per nm²"}, {"series": "on hydroxylated bixbyite In₂O₃(111), with 3.4 bridging OH per nm²: H₂O replaces one Me of grafted InMe₃", "what_changes": "the number of ligands lost to the surface before", "here": 2}], "method": {"slab": "The slab was cut from the bulk crystal, with 3 trilayers, of which the lowest is held. Water was split on it, at places that were sought with the learned potential PET-MAD and ranked in r²SCAN+rVV10. Its back has the same ending, which is held too. The cell has r²SCAN+rVV10's own lattice constants. For this record DFT relaxed all but the 49 held atoms of the slab's 141 (In₄₉CH₁₃O₇₈), in a periodic cell of 14.32 by 14.32 Å at 120° (1.78 nm²) that is 25 Å high.", "dft": "Plane-wave PAW DFT in our DFT code, with a cutoff of 540 eV (around which the plane waves fade out), the Γ point alone, Gaussian smearing of 0.01 eV and a dipole correction. Each gas is one molecule in a box, at the same cutoff. Structures were converged on r²SCAN+rVV10's own forces, to 0.03 eV/Å unless a doubt says otherwise, by our optimiser, in which a learned potential only chooses the next point. Each energy is then a single point with a search for lower electronic states, magnetic ones included. The values in HSE06-D3(BJ), rev-vdW-DF2, RPBE and ωB97M-V are such single points on r²SCAN+rVV10's structures, and not those methods' own minima or saddles. RPBE has no dispersion term, so can put a state that dispersion binds, as it does a large adsorbed molecule, far too high. The values on a finer k-mesh are single points on the same structures. VASP 6.6.1 repeated r²SCAN+rVV10's single points, with its own PAW datasets and a cutoff of 600 eV.", "search": "Paths were searched with the potential PET-MAD (PET-MAD-S 1.6, learned from r²SCAN without spin), with D3(BJ) added. From 1 choice of reacting atoms it relaxed 224 poses with the bonds half made, tried to climb from 32 of them to saddles, and drove the bonds from 20 other starts, and found 48 paths, repeats included. A second learned potential made 163 further searches for saddles and relaxed 200 poses of the adsorbed gas. 7 of the lowest paths were then tried in DFT. The record gives one that runs downhill from the gas if there is one, and otherwise the lowest, preferring those without side reactions. Each saddle has a negative curvature in DFT, and was followed down on both sides. A lower path, or another reaction altogether, may exist. Any barrier between the gas and the path's start wasn't searched for in DFT.", "zero_point_terms": "They are harmonic, from the vibrations of 11 atoms at and around the reacting bonds, with all the others held. Each is for r²SCAN+rVV10's own states, and needn't suit a method whose value is between others.", "warnings": "The optimiser's points go through the program's interface for dynamics, which can warn of a trajectory's energy whenever the search jumps to an unrelated structure. A real change of electronic state at a given structure shows against its single point, and is then listed as a doubt."}, "known_errors": ["This sort of step missed our check against measurements. Against 4 measured apparent activation energies, of silanes with silica's OH and of water with Al–CH₃, with zero-point terms added, r²SCAN+rVV10 was off by 0.27 eV on average (31% of their mean size), and too low in 2. On the same structures the error was 0.26 eV (30%) in HSE06-D3(BJ), 0.28 eV (33%) in rev-vdW-DF2, 0.48 eV (56%) in RPBE. Of 5 differences over 0.3 eV between those cases, r²SCAN+rVV10 had the right sign in 3, and was off by 0.45 eV (55%) on average. One reference was measured in supercritical CO₂, and one is our slope through two measured rates. No barrier of a metal precursor, or on a nitride, was checked. As a rough test of energies, one molecule's ligand exchanges in r²SCAN+rVV10 released this share of a whole cycle's measured heat, which includes the film's condensation: 72% for Al₂O₃.", "In 97 random steps of this kind, searched with one potential, a second search with twice the tries found a path more than 0.1 eV lower, or one with no barrier, in 16, where barriers averaged 0.9 eV. Three slower ones hadn't ended, and neither search can find a mechanism that wasn't among its routes.", "On our structures, mostly of non-metals, VASP's single points repeated 133 of r²SCAN+rVV10's barriers to 0.008 eV on average (1% of their mean size), and 159 reaction energies to 0.012 eV (1%). A finer k-mesh moved such values by under 0.01 eV on average (under 1%), and by 0.17 eV at most.", "Energies are electronic ones, extrapolated to no smearing, with no zero-point, thermal or entropy terms and no spin–orbit coupling. They hold for this slab and coverage, and the slab's size wasn't varied for this case."], "doubts": ["Some of these results are doubtful; see the notes after them."], "reacting_bonds": {"site_and_mechanism": "at the grafted In, with the molecule's hydrogen going straight to the Me", "bonds_to_form": ["H143–C138", "In137–O142"], "bonds_to_break": ["O142–H143", "In137–C138"]}, "outcome": "One saddle was found on the path.", "values": [{"quantity": "barrier", "definition": "The energy of the saddle less that of the adsorbed complex. The path itself starts 0.28 eV above the latter, and no barrier between those two was calculated.", "eV": {"r²SCAN+rVV10": 1.89, "HSE06-D3(BJ)": 2.0, "rev-vdW-DF2": 1.77, "RPBE": 1.52, "ωB97M-V": 2.05, "r²SCAN+rVV10 on a finer k-mesh": 1.88, "r²SCAN+rVV10 in VASP": 1.9}, "agreement": "The slab's 4 methods with dispersion span 0.28 eV, or 15% of r²SCAN+rVV10's value.", "zero_point_term_to_add_eV": {"r²SCAN+rVV10": -0.17}}, {"quantity": "saddle's energy from the gas", "definition": "The energy of the saddle less that of the reactants apart. It's negative where the saddle lies below the gas's level.", "eV": {"r²SCAN+rVV10": 0.9, "HSE06-D3(BJ)": 1.07, "rev-vdW-DF2": 1.01, "RPBE": 1.32, "ωB97M-V": 1.15, "r²SCAN+rVV10 on a finer k-mesh": 0.9, "r²SCAN+rVV10 in VASP": 0.9}, "agreement": "The slab's 4 methods with dispersion agree on the sign, and span 0.25 eV, or 28% of r²SCAN+rVV10's value. RPBE, without dispersion, has the same sign as r²SCAN+rVV10.", "zero_point_term_to_add_eV": {"r²SCAN+rVV10": -0.05}}, {"quantity": "reverse barrier", "definition": "The energy of the saddle less that of the path's end.", "eV": {"r²SCAN+rVV10": 1.36, "HSE06-D3(BJ)": 1.42, "rev-vdW-DF2": 1.34, "RPBE": 1.38, "ωB97M-V": 1.53, "r²SCAN+rVV10 on a finer k-mesh": 1.36, "r²SCAN+rVV10 in VASP": 1.35}, "agreement": "The slab's 4 methods with dispersion span 0.19 eV, or 14% of r²SCAN+rVV10's value.", "zero_point_term_to_add_eV": {"r²SCAN+rVV10": -0.1}}, {"quantity": "adsorption energy", "definition": "The energy of the adsorbed complex less that of the reactants apart. It's negative where the gas binds. The value includes a change of the surface's own, in which In112–O125 parted. Only places near the reacting sites were searched.", "eV": {"r²SCAN+rVV10": -0.99, "HSE06-D3(BJ)": -0.93, "rev-vdW-DF2": -0.76, "RPBE": -0.2, "ωB97M-V": -0.9, "r²SCAN+rVV10 on a finer k-mesh": -0.98, "r²SCAN+rVV10 in VASP": -1.0}, "agreement": "The slab's 4 methods with dispersion agree on the sign, and span 0.23 eV, or 23% of r²SCAN+rVV10's value. RPBE, without dispersion, has the same sign as r²SCAN+rVV10.", "zero_point_term_to_add_eV": {"r²SCAN+rVV10": 0.12}}, {"quantity": "reaction energy", "definition": "The energy of the products apart less that of the reactants apart. It's negative where the step releases energy. The surface after was relaxed from this path's end, and may not be in its lowest form.", "eV": {"r²SCAN+rVV10": -0.26, "HSE06-D3(BJ)": -0.15, "rev-vdW-DF2": -0.2, "RPBE": -0.24, "ωB97M-V": -0.18, "r²SCAN+rVV10 on a finer k-mesh": -0.26, "r²SCAN+rVV10 in VASP": -0.26}, "agreement": "The slab's 4 methods with dispersion agree on the sign, and span 0.11 eV, or 42% of r²SCAN+rVV10's value. RPBE, without dispersion, has the same sign as r²SCAN+rVV10.", "zero_point_term_to_add_eV": {"r²SCAN+rVV10": 0.01}}, {"quantity": "reaction energy before anything leaves", "definition": "The energy of the path's end less that of the reactants apart.", "eV": {"r²SCAN+rVV10": -0.46, "HSE06-D3(BJ)": -0.35, "rev-vdW-DF2": -0.33, "RPBE": -0.07, "ωB97M-V": -0.38, "r²SCAN+rVV10 on a finer k-mesh": -0.46, "r²SCAN+rVV10 in VASP": -0.46}, "agreement": "The slab's 4 methods with dispersion agree on the sign, and span 0.13 eV, or 28% of r²SCAN+rVV10's value. RPBE, without dispersion, has the same sign as r²SCAN+rVV10.", "zero_point_term_to_add_eV": {"r²SCAN+rVV10": 0.05}}, {"quantity": "desorption energy of what leaves", "definition": "The energy of the products apart less that of the path's end. It includes the surface's relaxation afterwards, and no barrier to it was searched for.", "eV": {"r²SCAN+rVV10": 0.2, "HSE06-D3(BJ)": 0.2, "rev-vdW-DF2": 0.13, "RPBE": -0.17, "ωB97M-V": 0.19, "r²SCAN+rVV10 on a finer k-mesh": 0.2, "r²SCAN+rVV10 in VASP": 0.2}, "agreement": "The slab's 4 methods with dispersion agree on the sign, and span 0.07 eV, or 35% of r²SCAN+rVV10's value. RPBE, without dispersion, has the opposite sign to r²SCAN+rVV10.", "zero_point_term_to_add_eV": {"r²SCAN+rVV10": -0.04}}], "rate_constants": {"about": "log₁₀ of rates in s⁻¹ over one saddle at one site, by harmonic transition-state theory. Each takes its method's energies, and r²SCAN+rVV10's quantum vibrations of the atoms that the zero-point terms cover, with those under 50 cm⁻¹ raised to that. The spread is that of the methods with dispersion. It isn't the whole error, since tunnelling, other paths, anharmonic motion and the other atoms' entropy are left out. None is given where a barrier is too low for the theory, or from a molecule that the method binds by under 3kT. They haven't been checked against measurements, and aren't rates of growth or etching.", "tables": [{"of": "From the gas over the saddle. It's for a free site and an ideal gas at 1 Torr, and holds while adsorbed molecules mostly desorb again. None is given where they would mostly fill the site.", "rates": [{"celsius": 100, "log10_per_second": {"r²SCAN+rVV10": null, "HSE06-D3(BJ)": null, "rev-vdW-DF2": -10.5, "RPBE": -14.7, "ωB97M-V": -12.5}}, {"celsius": 200, "log10_per_second": {"r²SCAN+rVV10": -6.7, "HSE06-D3(BJ)": -8.5, "rev-vdW-DF2": -7.8, "RPBE": -11.1, "ωB97M-V": -9.4}, "spread_in_decades": 2.7}, {"celsius": 300, "log10_per_second": {"r²SCAN+rVV10": -5.1, "HSE06-D3(BJ)": -6.6, "rev-vdW-DF2": -6.1, "RPBE": -8.8, "ωB97M-V": -7.3}, "spread_in_decades": 2.2}, {"celsius": 400, "log10_per_second": {"r²SCAN+rVV10": -4.0, "HSE06-D3(BJ)": -5.2, "rev-vdW-DF2": -4.8, "RPBE": -7.1, "ωB97M-V": -5.9}, "spread_in_decades": 1.9}]}, {"of": "From the adsorbed complex over the saddle. The molecule can desorb instead, so this doesn't rank gases by how readily they react.", "rates": [{"celsius": 100, "log10_per_second": {"r²SCAN+rVV10": -10.1, "HSE06-D3(BJ)": -11.6, "rev-vdW-DF2": -8.5, "RPBE": null, "ωB97M-V": -12.3}, "spread_in_decades": 3.8}, {"celsius": 200, "log10_per_second": {"r²SCAN+rVV10": -5.1, "HSE06-D3(BJ)": -6.3, "rev-vdW-DF2": -3.8, "RPBE": null, "ωB97M-V": -6.8}, "spread_in_decades": 3.0}, {"celsius": 300, "log10_per_second": {"r²SCAN+rVV10": -1.8, "HSE06-D3(BJ)": -2.8, "rev-vdW-DF2": -0.7, "RPBE": null, "ωB97M-V": -3.2}, "spread_in_decades": 2.5}, {"celsius": 400, "log10_per_second": {"r²SCAN+rVV10": 0.5, "HSE06-D3(BJ)": -0.3, "rev-vdW-DF2": 1.5, "RPBE": null, "ωB97M-V": -0.6}, "spread_in_decades": 2.1}]}, {"of": "Backwards from the path's end over the saddle. The molecule can desorb instead, so this doesn't rank gases by how readily they react.", "rates": [{"celsius": 100, "log10_per_second": {"r²SCAN+rVV10": -5.8, "HSE06-D3(BJ)": -6.7, "rev-vdW-DF2": null, "RPBE": null, "ωB97M-V": -8.2}}, {"celsius": 200, "log10_per_second": {"r²SCAN+rVV10": -2.3, "HSE06-D3(BJ)": -3.0, "rev-vdW-DF2": null, "RPBE": null, "ωB97M-V": -4.2}}, {"celsius": 300, "log10_per_second": {"r²SCAN+rVV10": 0.0, "HSE06-D3(BJ)": -0.6, "rev-vdW-DF2": null, "RPBE": null, "ωB97M-V": -1.6}}]}]}, "notes": ["A separate search over sites and conformers found no product of this equation alone that lies more than 0.05 eV below this path's."], "states": {"about": "All of these are r²SCAN+rVV10's, unless a key names another method. An atom's number is its place in the cell, and a bonded neighbour is any atom within about 1.3 times the sum of the covalent radii, which at a saddle can be a mere contact. Energies count from the surface before the step, with any arriving gas far away. An imaginary wavenumber is from DFT's curvature along a direction that the optimiser's model gave, so its size is a lower limit. Stiff vibrations are the harmonic ones above 1300 cm⁻¹, of the atoms around the reacting bonds alone. A slab's gap and edges are those of the whole thin slab at its k-points, surface states and underside included, so they aren't the material's own. Where a molecule has no bound empty level, its LUMO is a state of its box. The dipole is the whole cell's, and is positive where its positive end is on top.", "in_order": [{"state": "the surface before the step", "is": "a minimum", "lengths_Å": {"In137–C138": 2.13}, "stiff_vibrations_per_cm": [1453, 1454, 3052, 3153, 3155], "bonded_neighbours_Å": {"In137": "O129 2.09, O128 2.13, O125 2.23, C138 2.13", "C138": "H141 1.09, H139 1.09, H140 1.09, In137 2.13"}, "bader_charges_e": {"In137": 1.59, "C138": -0.34}, "gap_eV": {"r²SCAN+rVV10": 1.73, "HSE06-D3(BJ)": 2.7}, "band_edges_from_the_vacuum_eV": {"r²SCAN+rVV10": {"highest_filled": -5.83, "lowest_empty": -4.1}, "HSE06-D3(BJ)": {"highest_filled": -6.51, "lowest_empty": -3.82}}, "dipole_e_Å": -0.08}, {"state": "the arriving gas", "is": "a molecule of H₂O", "lengths_Å": {"O142–H143": 0.96}, "stiff_vibrations_per_cm": [1642, 3811, 3913], "bonded_neighbours_Å": {"O142": "H143 0.96, H144 0.96", "H143": "O142 0.96"}, "bader_charges_e": {"O142": -1.13, "H143": 0.57}, "homo_lumo_gap_eV": {"r²SCAN+rVV10": 7.22, "HSE06-D3(BJ)": 7.97}}, {"state": "the adsorbed complex", "is": "a minimum off the path, the lowest that was found with the gas whole, which may lie at another site", "energy_eV": -0.99, "lengths_Å": {"O142–H143": 0.98, "O142–In112": 2.19, "H144–O125": 1.48}, "stiff_vibrations_per_cm": [1455, 1455, 1677, 2520, 3053, 3151, 3153, 3444], "bonded_neighbours_Å": {"In112": "O123 2.08, O121 2.10, O87 2.11, O142 2.19, O93 2.27", "O125": "In137 2.10, In105 2.19, In116 2.21", "O142": "H143 0.98, H144 1.03, In112 2.19", "H143": "O142 0.98", "H144": "O142 1.03"}, "bader_charges_e": {"In112": 1.91, "O125": -1.28, "O142": -1.23, "H143": 0.61, "H144": 0.64, "sum over the atoms from the gas": 0.02}, "gap_eV": {"r²SCAN+rVV10": 1.78, "HSE06-D3(BJ)": 2.75}, "dipole_e_Å": -0.17, "other_bonds_since_the_reactants": "In106–O129 and In112–O142 formed, and In112–O125 parted"}, {"state": "the path's start", "is": "a minimum", "energy_eV": -0.71, "lengths_Å": {"H143–C138": 5.94, "In137–O142": 4.31, "O142–H143": 0.97, "In137–C138": 2.13}}, {"state": "the saddle", "is": "a saddle", "energy_eV": 0.9, "lengths_Å": {"H143–C138": 1.42, "In137–O142": 2.17, "O142–H143": 1.25, "In137–C138": 2.39}, "angles_deg": {"O142–H143–C138": 161, "In137–C138–H143": 59, "H143–O142–In137": 68, "C138–In137–O142": 70}, "imaginary_wavenumber_per_cm": 1391, "stiff_vibrations_per_cm": [1313, 1436, 1479, 1697, 3006, 3067, 3119, 3798], "bonded_neighbours_Å": {"In137": "H143 2.06, O129 2.10, O128 2.15, O142 2.17, O125 2.17, C138 2.39", "C138": "H139 1.09, H141 1.10, H140 1.10, In137 2.39", "O142": "H144 0.96, H143 1.25, In137 2.17", "H143": "O142 1.25, In137 2.06"}, "bader_charges_e": {"In137": 1.83, "C138": -0.46, "O142": -1.2, "H143": 0.46}, "gap_eV": {"r²SCAN+rVV10": 1.71, "HSE06-D3(BJ)": 2.68}, "dipole_e_Å": -0.12}, {"state": "the path's end", "is": "a minimum", "energy_eV": -0.46, "lengths_Å": {"H143–C138": 1.09, "In137–O142": 1.99, "O142–H143": 2.38, "In137–C138": 3.34}, "bonded_neighbours_Å": {"In137": "O142 1.99, O128 2.10, O129 2.11, O125 2.19", "C138": "H143 1.09, H139 1.09, H141 1.09, H140 1.09", "O142": "H144 0.96, In137 1.99", "H143": "C138 1.09"}, "bader_charges_e": {"In137": 1.83, "C138": -0.05, "O142": -1.16, "H143": 0.04}, "gap_eV": {"r²SCAN+rVV10": 1.71, "HSE06-D3(BJ)": 2.68}, "dipole_e_Å": -0.49}, {"state": "the surface after the step", "is": "a minimum", "lengths_Å": {"In137–O142": 1.98}, "stiff_vibrations_per_cm": [3834], "bonded_neighbours_Å": {"In137": "O142 1.98, O129 2.09, O128 2.11, O125 2.19", "O142": "H144 0.96, In137 1.98"}, "bader_charges_e": {"In137": 1.83, "O142": -1.16}, "gap_eV": {"r²SCAN+rVV10": 1.7, "HSE06-D3(BJ)": 2.68}, "band_edges_from_the_vacuum_eV": {"r²SCAN+rVV10": {"highest_filled": -6.18, "lowest_empty": -4.48}, "HSE06-D3(BJ)": {"highest_filled": -6.86, "lowest_empty": -4.19}}, "dipole_e_Å": -0.43}, {"state": "the leaving gas", "is": "a molecule of CH₄", "lengths_Å": {"H143–C138": 1.09}, "bonded_neighbours_Å": {"C138": "H143 1.09, H139 1.09, H141 1.09, H140 1.09", "H143": "C138 1.09"}, "bader_charges_e": {"C138": 0.02, "H143": -0.01}, "homo_lumo_gap_eV": {"r²SCAN+rVV10": 9.74, "HSE06-D3(BJ)": 10.18}}]}, "structures": {"about": "Positions in Å of the reacting groups and the atoms that hold them, with the vacuum along +z. The slab is periodic in its plane, so two bonded atoms may be printed a cell apart. The minima and saddles are r²SCAN+rVV10's.", "the path's start": "O125 6.85 8.43 15.21; O128 5.49 11.26 15.38; O129 8.36 11.03 15.71; In137 6.74 10.09 16.67; C138 6.37 9.65 18.72; H139 6.51 10.55 19.32; H140 5.35 9.29 18.82; H141 7.07 8.88 19.04; O142 11.02 10.50 16.85; H143 11.65 11.09 16.40; H144 10.13 10.84 16.63", "the saddle": "O125 6.85 8.41 15.22; O128 5.46 11.27 15.37; O129 8.31 11.05 15.68; In137 6.71 10.06 16.63; C138 4.98 9.63 18.21; H139 4.50 10.61 18.29; H140 4.47 9.05 17.43; H141 4.80 9.08 19.14; O142 7.59 9.48 18.52; H143 6.34 9.57 18.59; H144 8.10 10.12 19.04", "the path's end": "O125 6.86 8.45 15.26; O128 5.47 11.26 15.39; O129 8.37 11.08 15.65; In137 6.75 10.15 16.64; C138 3.75 9.34 17.85; H139 3.60 10.37 17.52; H140 3.99 8.72 16.98; H141 2.83 8.97 18.30; O142 6.84 9.93 18.61; H143 4.55 9.30 18.59; H144 7.71 10.20 18.92"}, "notes_on_the_results": {"doubts": ["In the adsorbed complex, from which the barrier counts, the gas is bonded to In112 and not to the reacting site. It binds there by 0.99 eV in r²SCAN+rVV10, so much of that value may be its release, and not the reaction's own barrier."]}, "run_times": ["search for the lowest product with the learned potential PET-MAD and D3(BJ), 3 runs (144 to 151 atoms): 292 to 734 s each on 16 vCPUs (AMD EPYC, Intel Xeon).", "first guesses at the step's saddles with the learned potential PET-MAD and D3(BJ), 3 runs (144 to 151 atoms): 500 to 782 s each on 16 vCPUs (AMD EPYC).", "relaxations with a learned potential, and not DFT, 4 runs (139 to 146 atoms): 16 to 50 s each on one shared H100.", "checks of the proposed structures with the learned potential PET-MAD and D3(BJ), 4 runs (144 to 151 atoms): 56 to 204 s each on 8 vCPUs (AMD EPYC).", "r²SCAN+rVV10 relaxation in our DFT code, with the learned potential PET-MAD choosing the steps, 22 runs (138 to 146 atoms): 46 to 161 s each on 16 vCPUs (AMD EPYC, Intel Xeon).", "r²SCAN+rVV10 single point in our DFT code, with a search for lower electronic states, 26 runs (138 to 146 atoms): 68 to 689 s each on 16 vCPUs (AMD EPYC, Intel Xeon).", "r²SCAN+rVV10 relaxation of a molecule in our DFT code, with the learned potential PET-MAD choosing the steps, 4 runs (3 to 13 atoms): 12 to 21 s each on 8 vCPUs (AMD EPYC).", "r²SCAN+rVV10 single point of a molecule in our DFT code, with a search for lower electronic states, 6 runs (3 to 13 atoms): 14 to 25 s each on 8 vCPUs (AMD EPYC, Intel Xeon).", "relaxations with the learned potential PET-MAD and D3(BJ), 3 runs (139 to 146 atoms): 86 to 266 s each on 16 vCPUs (AMD EPYC).", "search for the step's paths with the learned potential PET-MAD and D3(BJ) (144 atoms): 5,872 s on 16 vCPUs (AMD EPYC).", "searches for saddles and their ends with a learned potential, and not DFT, 3 runs (144 atoms): 25 to 316 s each on one shared H100.", "r²SCAN+rVV10 search for saddles and their ends in our DFT code, with the learned potential PET-MAD choosing the steps (144 atoms): 3,402 s on 16 vCPUs (Intel Xeon).", "rev-vdW-DF2 single point of a molecule in our DFT code, with a search for lower electronic states, 2 runs (3 to 5 atoms): 10 to 11 s each on 8 vCPUs (AMD EPYC).", "RPBE single point of a molecule in our DFT code, with a search for lower electronic states, 2 runs (3 to 5 atoms): 6 to 9 s each on 8 vCPUs (AMD EPYC).", "HSE06-D3(BJ) single point of a molecule in our DFT code, with a search for lower electronic states, 2 runs (3 to 5 atoms): 12 to 15 s each on 8 vCPUs (AMD EPYC).", "ωB97M-V single point of a molecule in our DFT code, with a search for lower electronic states, 2 runs (3 to 5 atoms): 34 to 40 s each on 8 vCPUs (AMD EPYC).", "rev-vdW-DF2 single point in our DFT code, with a search for lower electronic states (141 atoms): 61 s on 16 vCPUs (AMD EPYC).", "RPBE single point in our DFT code, with a search for lower electronic states (141 atoms): 159 s on 16 vCPUs (Intel Xeon).", "HSE06-D3(BJ) single point in our DFT code, with a search for lower electronic states (141 atoms): 19 s on one H100.", "ωB97M-V single point in our DFT code, with a search for lower electronic states (141 atoms): 37 s on one H100.", "rev-vdW-DF2 single points on 4 structures in our DFT code, with a search for lower electronic states (144 atoms): 274 s on 16 vCPUs (AMD EPYC).", "RPBE single points on 4 structures in our DFT code, with a search for lower electronic states (144 atoms): 292 s on 16 vCPUs (Intel Xeon).", "HSE06-D3(BJ) single points on 4 structures in our DFT code, with a search for lower electronic states (144 atoms): 86 s on one H100.", "ωB97M-V single points on 4 structures in our DFT code, with a search for lower electronic states (144 atoms): 170 s on one H100.", "r²SCAN+rVV10 single points on 4 structures in our DFT code, with a search for lower electronic states (144 atoms): 1,994 s on 16 vCPUs (Intel Xeon).", "r²SCAN+rVV10 force constants by finite differences in our DFT code, 5 runs (139 to 144 atoms): 427 to 1,096 s each on 16 vCPUs (AMD EPYC, Intel Xeon).", "r²SCAN+rVV10 force constants by finite differences in our DFT code, 2 runs (3 to 5 atoms): 35 to 64 s each on 8 vCPUs (AMD EPYC)."]}